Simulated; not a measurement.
{"what": "The passage of one Li atom through monolayer 1H-WSe₂ with two neighbouring empty Se columns.", "series": ["Metals through monolayer 1H-WSe₂ with two neighbouring empty Se columns (the metal changes)", "Li through openings in monolayer 1H-WSe₂ (the opening changes)"], "method": "Plane-wave PAW DFT in our DFT code, with a smooth cutoff about 450 eV, Gaussian smearing of 0.01 eV, a dipole correction and a search for lower electronic states at each minimum and top. Structures, and every value that names no other method, are from r²SCAN+rVV10 on Γ alone, at its own lattice constant. The values of HSE06+rVV10, rev-vdW-DF2, RPBE are single points at those structures, and not their own minima or saddles. HSE06's rVV10 has our DFT code's own fitted damping. RPBE has no dispersion. Each value under energies includes the change that r²SCAN+rVV10 gave on a Γ-centred 3×3 k-mesh. The periodic cell is neutral, with one guest, and the sheet free-standing, with no substrate, metal film or field. Energies are static, with no zero-point or thermal terms, and with collinear spin and no spin–orbit coupling.", "search": "The learned potential PET-MAD-S 1.6 proposed the structures: it dropped the atom on up to ten spots of each face (or of one, where they're alike) and put it at 16 random places in the sheet, all within 3.1 Å of the defect's middle, and relaxed 14 ways through, of which 1 had its minima relaxed in DFT. The minima and tops given here were then relaxed in r²SCAN+rVV10, with every atom free and the cell fixed, the tops by a climbing elastic band. The atom was also dropped into the widest channel in r²SCAN+rVV10 itself. The path is the lowest over all those hops, which may be joined through copies by symmetry. Hops that looked far lower than the highest weren't climbed. No path was tried on which the atom stays behind in place of one of the sheet's, so a lower route may exist. The landings and the path were chosen on the coarser k-mesh. In choosing the deepest minimum, three more within 0.15 eV of the lowest were also compared on the finer one.", "lab_check": "The barriers are unchecked, as we found no measured one for a metal's passage through a known opening. Against related measurements, mostly on supported sheets or bulk crystals, r²SCAN+rVV10 missed two of our marks. Taking a top under the free atom's energy plus 0.3 eV as passable, it gave 4 of 5 reported outcomes (3 of them inferred with DFT's help), but not the only one that was blocked, Au at bilayer silica. For K on graphene it gave a binding 46% (0.46 eV) stronger, and a height just over 7% lower, than those on graphite, against marks of 25% and 7%. It met our marks on 6 bond lengths in graphene's holes (1.2% off on average; 4 are EXAFS fits of N-doped carbon powders) and on adatoms' sites and magnetism (5 of 6 right, but not Co's site).", "known_errors": "The search can miss a lower path or minimum. A second one, with other random starts and twice the effort, moved 5 of 58 random cases' barriers by over 0.1 eV: one down by 0.4 eV (53%), and four up by 8 to 14%. Another learned potential led DFT to a barrier over 0.1 eV lower in 2 of 27 (by 4 to 5%), and to such a deeper minimum in 1 of 28 (by 7% of its binding). Cells about twice as large moved 10 barriers by 0.05 eV on average (1.5% of their mean, but 45% of the smallest), and their binding energies by up to 7%, though the cases that depend most on the k-mesh weren't among them. In 4 cases VASP, on the same structures, differed by up to 0.02 eV in the barrier (at most 8%) and up to 0.13 eV in the binding energy (29% of that one).", "definitions": "A minimum counts if the guest has pulled none of the sheet's atoms from its place and lies within 3.9 Å of the defect's axis, or else only where no other was found. A landing is the lowest such one that an atom dropped from that side relaxed into, which can lie within the sheet, or at which the proposed paths stopped at over 2.2 Å from the middle on that side, if the way from there has the same top. A barrier is the path's top over that landing, so it leaves out the energy to get away again afterwards. The binding energy is the free atom's and the empty sheet's, less that of the deepest minimum that counts, which needn't lie on the path. A height is over the sheet's middle plane, as that lies about the atom. The solid metal is bcc Li.", "empty_sheet": {"cell": "W27Se50", "unstrained_lattice_constant_A": 3.299, "faces_are_alike": true, "widest_straight_channel_radius_to_the_nuclei_A": 1.65, "cell_moment_muB": {"r²SCAN+rVV10": 0.0, "HSE06+rVV10": 0.0, "rev-vdW-DF2": 0.0, "RPBE": 0.0}, "highest_filled_and_lowest_empty_level_from_the_upper_vacuum_eV": {"r²SCAN+rVV10": [-5.37, -4.51], "HSE06+rVV10": [-5.61, -4.37]}, "about": "This is the lowest form that was found from starts near the plain cut. One whose atoms have hopped to other sites could be lower.", "largest_move_as_the_opening_relaxed_A": 0.38}, "free_atom_moment_muB": {"r²SCAN+rVV10": 1.0, "HSE06+rVV10": 1.0, "rev-vdW-DF2": 1.0, "RPBE": 1.0}, "outcome": "In r²SCAN+rVV10 the cell's moment is 1 μB at the upper landing and 3 at the top, so the barrier assumes that the spin changes freely on the way. In its deepest minimum the guest has opened a bond of the sheet, and pushed one Se 1.5 Å from its site. That minimum still counts, as each atom keeps at least half of its bonds.", "energies": {"barrier_from_above_eV": {"r²SCAN+rVV10": 1.28, "HSE06+rVV10": 1.26, "rev-vdW-DF2": 1.23, "RPBE": 1.31}, "binding_energy_eV": {"r²SCAN+rVV10": 2.62, "HSE06+rVV10": 2.77, "rev-vdW-DF2": 2.12, "RPBE": 1.95}, "top_over_the_free_atom_eV": {"r²SCAN+rVV10": -1.35, "HSE06+rVV10": -1.51, "rev-vdW-DF2": -0.89, "RPBE": -0.64}, "deepest_minimum_over_the_solid_metal_eV": {"r²SCAN+rVV10": -1.0}, "top_over_the_solid_metal_eV": {"r²SCAN+rVV10": 0.27}, "deepest_minimum_over_an_adatom_on_the_perfect_sheet_eV": {"r²SCAN+rVV10": -1.42, "HSE06+rVV10": -1.59, "rev-vdW-DF2": -1.09, "RPBE": -1.26}, "top_over_an_adatom_on_the_perfect_sheet_eV": {"r²SCAN+rVV10": -0.15, "HSE06+rVV10": -0.33, "rev-vdW-DF2": 0.14, "RPBE": 0.04}}, "agreement": {"barrier_from_above": "The 4 functionals span 0.08 eV (6% of r²SCAN+rVV10's value), and agree on the sign.", "binding_energy": "The 4 functionals span 0.82 eV (31% of r²SCAN+rVV10's value), and agree on the sign.", "top_over_the_free_atom": "The 4 functionals span 0.87 eV (64% of r²SCAN+rVV10's value), and agree on the sign."}, "rates": {"about": "log₁₀ of the passages a second of an atom at the upper landing, by Arrhenius's law with an assumed, and not calculated, attempt frequency of 10¹³ per second. It leaves out getting away on the far side, and the atom's leaving by easier ways.", "at_100_C": {"r²SCAN+rVV10": -4.3, "HSE06+rVV10": -4.0, "rev-vdW-DF2": -3.6, "RPBE": -4.7, "spread_in_decades": 1.1}, "at_400_C": {"r²SCAN+rVV10": 3.4, "HSE06+rVV10": 3.6, "rev-vdW-DF2": 3.8, "RPBE": 3.2, "spread_in_decades": 0.6}}, "landing_from_above": {"height_A": 2.28, "nearest_neighbours_A": {"Se": [2.51, 2.62, 2.68], "W": [2.86, 3.03]}, "guest_hirshfeld_moment_muB": 0.0, "guest_bader_charge_e": 0.9, "sheet_bonds_opened": ["Se–W from 2.67 to 4.34 Å", "Se–W from 2.67 to 4.38 Å"], "sheet_bonds_made": ["Se–W from 3.69 to 2.58 Å", "Se–W from 3.69 to 2.54 Å"], "largest_move_of_a_sheet_atom_A": 1.51, "cell_moment_muB": {"r²SCAN+rVV10": 1.0, "HSE06+rVV10": 1.0, "rev-vdW-DF2": 1.0, "RPBE": 1.0}, "highest_filled_and_lowest_empty_level_from_the_upper_vacuum_eV": {"r²SCAN+rVV10": [-4.77, -4.22], "HSE06+rVV10": [-4.99, -4.08]}}, "top_of_the_path": {"height_A": 0.0, "nearest_neighbours_A": {"W": [2.41, 2.45, 2.86]}, "guest_hirshfeld_moment_muB": 0.14, "guest_bader_charge_e": 0.84, "sheet_bonds_opened": ["Se–W from 2.67 to 4.76 Å", "Se–W from 2.67 to 4.76 Å"], "sheet_bonds_made": ["Se–W from 3.69 to 2.53 Å", "Se–W from 3.69 to 2.53 Å"], "largest_move_of_a_sheet_atom_A": 1.61, "cell_moment_muB": {"r²SCAN+rVV10": 3.0, "HSE06+rVV10": 3.0, "rev-vdW-DF2": 1.0, "RPBE": 1.0}, "highest_filled_and_lowest_empty_level_from_the_upper_vacuum_eV": {"r²SCAN+rVV10": [-5.08, -4.86], "HSE06+rVV10": [-5.35, -4.8]}, "energy_of_bending_the_sheet_alone_eV": 0.67}, "path": {"about": "From above to below, in r²SCAN+rVV10, without the finer mesh. Energies count from the landing from above, and the images' include the smearing's entropy.", "steps": [{"minimum_eV": 0.0, "height_A": 2.28, "nearest_neighbours_A": {"Se": [2.51, 2.62, 2.68], "W": [2.86, 3.03]}}, {"hop": "climbed", "top_eV": 0.6, "images_height_A": [2.28, 2.46, 2.58, 2.8, 3.11, 3.08, 2.51, 2.06, 2.04], "images_eV": [0.0, 0.6, 0.25, 0.34, 0.53, 0.57, 0.25, 0.33, 0.12], "images_cell_moment_muB": [1.0, 1.0, 1.0, 1.0, 1.0, 1.0, 1.0, 1.0, 1.0], "its_dips_relaxed": [{"minimum_eV": 0.24, "height_A": 2.59, "nearest_neighbours_A": {"Se": [2.6], "W": [2.91, 2.98]}}, {"minimum_eV": 0.13, "height_A": 2.1, "nearest_neighbours_A": {"Se": [2.56, 2.65, 2.67], "W": [2.84, 3.1]}}]}, {"minimum_eV": 0.12, "height_A": 2.04, "nearest_neighbours_A": {"Se": [2.53, 2.61], "W": [2.82]}}, {"hop": "climbed", "top_eV": 1.23, "images_height_A": [2.04, 1.58, 1.07, 0.54, 0.0, -0.66, -1.45, -2.04], "images_eV": [0.12, 0.23, 0.54, 0.96, 1.25, 0.87, 0.29, 0.12], "images_cell_moment_muB": [1.0, 1.0, 1.0, 1.0, 1.0, 1.0, 1.0, 1.0]}, {"minimum_eV": 0.12, "height_A": -2.04, "nearest_neighbours_A": {"Se": [2.53, 2.61], "W": [2.82]}}, {"hop": "a copy of another by symmetry", "top_eV": 0.6, "images_height_A": [-2.04, -2.06, -2.51, -3.08, -3.11, -2.8, -2.58, -2.46, -2.28], "images_eV": [0.12, 0.33, 0.25, 0.57, 0.53, 0.34, 0.25, 0.6, 0.0], "images_cell_moment_muB": [1.0, 1.0, 1.0, 1.0, 1.0, 1.0, 1.0, 1.0, 1.0], "its_dips_relaxed": [{"minimum_eV": 0.24, "height_A": -2.59, "nearest_neighbours_A": {"Se": [2.6], "W": [2.91, 2.98]}}, {"minimum_eV": 0.13, "height_A": -2.1, "nearest_neighbours_A": {"Se": [2.56, 2.65, 2.67], "W": [2.84, 3.1]}}]}, {"minimum_eV": 0.0, "height_A": -2.28, "nearest_neighbours_A": {"Se": [2.51, 2.62, 2.68], "W": [2.86, 3.03]}}], "crosses_this_far_from_the_axis_A": 3.0}, "structures": {"about": "Cartesian positions in Å, from r²SCAN+rVV10, of the guest and of 24 of the sheet's atoms about its way.", "cell": [[14.846, 8.572, 0.0], [-14.846, 8.572, 0.0], [0.0, 0.0, 17.0]], "empty": ["W 4.07 -3.30 0.00", "W 2.13 -0.62 0.00", "Se 3.93 -1.40 1.64", "Se 3.93 -1.40 -1.64", "W 5.68 -0.47 0.00", "W -0.66 -0.38 0.00", "W -2.23 2.23 0.00", "W 0.53 2.15 0.00", "Se 2.18 1.26 1.67", "Se 2.18 1.26 -1.67", "Se 0.76 4.10 1.64", "Se 0.76 4.10 -1.64", "W 3.99 2.30 0.00", "Se 5.69 1.42 1.65", "Se 5.69 1.42 -1.65", "W 2.43 5.15 0.00", "Se 4.08 4.21 1.65", "Se 4.08 4.21 -1.65", "Se -0.73 -4.14 1.66", "W 0.82 -3.04 0.00", "Se 2.39 -4.18 1.64", "Se 2.39 -4.18 -1.64", "Se -2.17 -1.25 1.72", "Se -2.17 -1.25 -1.72"], "landing_from_above": ["Li 0.25 -1.81 2.30", "W 4.14 -3.31 0.01", "W 2.09 -1.05 0.02", "Se 3.97 -1.35 1.66", "Se 3.94 -1.35 -1.64", "W 5.71 -0.37 0.00", "W -0.93 0.09 0.03", "W -2.37 2.38 0.01", "W 0.31 2.32 0.01", "Se 0.95 0.53 1.73", "Se 0.91 0.46 -1.68", "Se 0.81 4.10 1.68", "Se 0.80 4.08 -1.69", "W 4.40 2.51 -0.02", "Se 5.82 1.44 1.72", "Se 5.83 1.43 -1.75", "W 2.50 5.08 -0.01", "Se 4.15 4.28 1.71", "Se 4.15 4.29 -1.74", "Se -0.69 -4.17 1.67", "W 1.10 -3.30 0.01", "Se 2.57 -4.31 1.72", "Se 2.56 -4.28 -1.71", "Se -2.31 -1.25 1.71", "Se -2.27 -1.24 -1.66"], "top_of_the_path": ["Li 2.84 1.03 0.00", "W 4.12 -3.32 0.00", "W 1.94 -1.21 0.00", "Se 3.89 -1.34 1.63", "Se 3.89 -1.34 -1.63", "W 5.68 -0.35 0.00", "W -1.00 0.02 0.00", "W -2.39 2.38 0.00", "W 0.26 2.25 0.00", "Se 0.83 0.38 1.71", "Se 0.83 0.38 -1.71", "Se 0.84 4.05 1.66", "Se 0.84 4.05 -1.66", "W 4.58 2.76 0.00", "Se 5.87 1.48 1.72", "Se 5.87 1.48 -1.72", "W 2.54 5.11 0.00", "Se 4.18 4.40 1.79", "Se 4.19 4.40 -1.78", "Se -0.70 -4.19 1.66", "W 1.05 -3.40 0.00", "Se 2.56 -4.33 1.72", "Se 2.56 -4.33 -1.72", "Se -2.32 -1.28 1.69", "Se -2.32 -1.28 -1.69"]}, "run_times": ["relaxation with r²SCAN+rVV10 in our DFT code (3 atoms): 8 s on 8 vCPUs (AMD EPYC).", "starting structures, relaxed by the learned potential PET-MAD-S 1.6 (77 atoms): 65 s on 4 vCPUs (AMD EPYC).", "r²SCAN+rVV10 relaxations in our DFT code, with searches for lower electronic states, 28 runs (77 to 78 atoms): 145 to 357 s each on 16 vCPUs (AMD EPYC).", "a search for resting places and paths, by the learned potential PET-MAD-S 1.6 (78 atoms): 1,070 s on 8 vCPUs (Intel Xeon).", "r²SCAN+rVV10 climbing elastic band in our DFT code, with a search for lower electronic states at its top, 5 runs (78 atoms): 1,174 to 2,106 s each on 16 vCPUs (AMD EPYC).", "single points in our DFT code, with searches for lower electronic states, by r²SCAN+rVV10, rev-vdW-DF2, RPBE, 7 runs (1 to 78 atoms): 48 to 1,131 s each on 16 vCPUs (AMD EPYC, Intel Xeon 6975P-C).", "HSE06+rVV10 single point in our DFT code, started from r²SCAN+rVV10's, with searches for lower electronic states, 4 runs (1 to 78 atoms): 12 to 55 s each on one H200.", "single points in our DFT code, with searches for lower electronic states, by r²SCAN+rVV10 (77 atoms): 580 s on 16 vCPUs (AMD EPYC).", "r²SCAN+rVV10 relaxation of the solid metal in our DFT code (1 atoms): 15 s on 8 vCPUs (AMD EPYC)."]}